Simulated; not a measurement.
{"formula": "ZnGa2O4", "space_group": "Fd-3m", "property": "the elastic constants, and the bulk, shear and Young's moduli", "method": {"name": "small strains, starting from the crystal as relaxed in optB88-vdW", "program": "VASP 6.6.1", "run_in": "optB88-vdW", "as_run": ["VASP strained the relaxed crystal, in optB88-vdW."], "in_general": "The cell is strained slightly along each independent direction, its atoms are relaxed, and the elastic constants are read from the stresses, in the ground state's own method and magnetic order. The moduli are Hill's means for a dense polycrystal at 0 K. They say how a perfect crystal gives at first, and nothing of when it yields or breaks. Our DFT code, VASP or ABINIT gives the forces and stresses, and our own scripts fit the constants to them. Outside our DFT code they also relax the atoms, and they correct VASP's stress for its cutoff."}, "notes": ["VASP strained the relaxed crystal, in optB88-vdW."], "values": {"bulk_modulus_in_GPa": 176, "shear_modulus_in_GPa": 79, "Young's_modulus_in_GPa": 206}, "structure": {"origin_choice": 2, "cell": {"a": 8.421}, "sites": [["Zn", "8a", 0.125, 0.125, 0.125], ["Ga", "16d", 0.5, 0.5, 0.5], ["O", "32e", 0.2614, 0.2614, 0.2614]], "relaxed_in": "optB88-vdW", "starting_structure": "a calculated one from the Materials Project"}, "notes_on_the_results": {"notes": ["Elastic constants in GPa (atoms relaxed under strains of about 1%): C₁₁ = 241, C₁₂ = 143, C₄₄ = 109.", "A polycrystal, by Hill's mean: bulk modulus 176 GPa, shear modulus 79.2 GPa, Young's modulus 206 GPa, Poisson's ratio 0.30."]}, "run_times": {"this_calculation": ["The learned potential PET-OMat, finite-difference Hessian to precondition DFT's relaxation, 2 runs (14 atoms): 10 to 11 s each on 4 vCPUs (AMD EPYC).", "VASP, optB88-vdW relaxation in a fixed cell for the elastic constants, 2 runs (14 atoms, 5×5×5 k-mesh, 2 steps): 2.0 to 2.9 min each on 16 vCPUs.", "Together these used 80 vCPU-minutes."]}}